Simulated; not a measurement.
{"formula": "CaYPd2", "space_group": "P4/mmm", "property": "optical response and colour of a metal", "method": {"name": "r²SCAN", "program": "dft", "known_error": "In our tests on 21 metals, its reflectance near 633 nm missed the measured one by 4 percentage points in the median, but by 19 to 28 in copper, TiN and AuAl₂, and in an earlier test by 38 in VN."}, "notes": ["The spectrum is that of independent particles, without local fields or spin–orbit coupling. The free electrons' damping isn't calculated, but taken as 0.1 eV. The transitions between bands are smeared by 0.1 eV, and their lifetimes, which would smooth peaks and dips, are left out.", "A reflectance is a flat surface's at normal incidence, and the colour is that of its mirror reflection in daylight. They and ε are means over polarisations. The film is free-standing and has that mean ε, and the sunlight is AM1.5G. The sphere is far smaller than the wavelength, and a value for a range is a mean over photon energy.", "The lowest plasmon is taken as the first energy at which ε₁ rises through zero with an ε₂ under 2, or under 5 if that zero is sharp. The strongest peak of energy loss can lie far higher. Over 8 eV ε₁ often grazes zero, so the plasmon can be many eV wide, and another zero could have counted. Its energy hasn't been tested against measurement."], "caution": "The crystal's structure or ground state is in some doubt; see the notes after the results.", "values": {"unscreened_plasma_energy_of_free_electrons_eV": 5.67, "least_unscreened_plasma_energy_over_polarisations_eV": 5.35, "polarisation_of_plasmon_and_onset": "none, as they are those of the mean ε", "lowest_plasmon_eV": 10.18, "interband_onset_eV": null, "reflectance_percent": {"450 nm": 38, "550 nm": 57, "633 nm": 70, "650 nm": 72}, "permittivity_at_633_nm": {"ε1": -9.5, "ε2": 7.7}, "interband_ε2": {"0.5 eV": 24, "0.75 eV": 15, "1 eV": 25, "1.25 eV": 26, "1.5 eV": 19, "2 eV": 7.0, "3 eV": 5.4, "5 eV": 7.1}, "plasmonic_quality_−ε1/ε2_at_633_nm": 1.2, "colour_CIELAB": {"L*": 81, "a*": 3, "b*": 20, "C*": 20}, "sunlight_absorbed_by_an_opaque_piece_percent": 36, "daylight_through_a_10_nm_film_percent": 49, "width_of_hyperbolic_range_eV": 0.0, "absorption_of_a_small_sphere_in_water_um2_per_um3": {"400 to 700 nm": 36, "700 to 1350 nm": 5.1}, "mean_interband_ε2_from_800_to_2500_nm": 21}, "structure": {"cell": {"a": 4.948, "c": 3.481}, "sites": [["Ca", "1a", 0, 0, 0], ["Y", "1c", 0.5, 0.5, 0], ["Pd", "2e", 0, 0.5, 0.5]], "relaxed_in": "r²SCAN", "starting_structure": "a calculated one from the Alexandria database"}, "ground_state": {"method": "r²SCAN", "program": "dft", "energy_above_hull_meV_per_atom": 26, "magnetic_order": "none"}, "notes_on_the_results": {"notes": ["The free electrons' plasma energy is 5.67 eV (5.8 across c and 5.3 along c). The mean ε₁ first rises through zero at 3.13 eV, but with an ε₂ of 5.4 that is too damped to count as a plasmon. The lowest zero that is sharp, or has little loss, is the plasmon at 10.18 eV.", "Up to 8 eV, the mean ε₂ of the transitions between bands has local peaks of 27 at 1.1 eV and 7.4 at 5.1 eV. It is already over 1 at 0.3 eV, the lowest energy that is looked at, so no onset is given. A clear window, in which it stays under 1 just above the plasmon, is looked for only where the plasmon lies under 5 eV.", "At 633 nm, depending on the polarisation, it reflects 69% across c and 72% along c, a contrast of 3 points.", "Between 0.5 and 5 eV, a small sphere of it in water absorbs with its most prominent peak at 2.58 eV, where its cross-section for each volume is 47 μm² per μm³ and ε is −3.0 + 5.5i for the polarisation that absorbs most. The sphere's plasmon needs ε₁ near −3.5 and a small ε₂.", "From 5.11 eV to 5.72 eV, ε₁ is negative for one polarisation and positive for another, and that is the widest of several such stretches. But to count as hyperbolic it has to be larger in size than ε₂ in both, and no such range is 0.05 eV wide. Within that stretch it comes nearest at 5.32 eV, where ε is 2.0 + 6.4i across c and −2.0 + 6.5i along c.", "The remaining notes are on the crystal's structure and ground state.", "The crystal lies 26 meV per atom above another structure of this formula, one from Alexandria in space group P4/mmm too but with its atoms arranged differently."]}, "run_times": {"this_property": ["r²SCAN single point with independent-particle optics (4 atoms, 686 k-points, 76 bands, k·p interpolation between the k-points): 27 s on 4 vCPUs (AMD EPYC)."]}}